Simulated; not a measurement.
{"step": "Al(CH3)2* + CuCl* → Al(CH3)2Cl* + Cu*", "face": "Cu(111)", "about": "Part of a network of reactions for the thermal atomic layer deposition of Cu on itself. The slab was cut from the crystal at rev-vdW-DF2's lattice (a = 3.608 Å), and is 6.2 Å thick, with its lowest 50% of atoms held. In rev-vdW-DF2's tests of this slab with Cl, CO and an adatom, a finer k-mesh than the energies' moved an energy of adsorption by up to 0.02 eV (1.4%), a wider cell (where the site was the same) by 0.03 eV (2.2%), and more held layers by 0.04 eV (3.0%), where the percentages are of those energies' mean size.", "method": "Plane-wave PAW DFT in our DFT code. rev-vdW-DF2 made the structures and vibrations, from starts that learned potentials proposed, and r²SCAN+rVV10, optB88-vdW and RPBE are single points on those structures. optB88-vdW is close kin to rev-vdW-DF2, so their agreement shows little, and RPBE has no dispersion, so it binds large fragments too weakly. A star marks what is adsorbed. Each fragment is alone in its cell on a clean face, where a film that grows is crowded and rough. Energies are electronic, with no zero-point energy unless they say so. The slab is Cu64, with its lowest 32 atoms held, in a cell of 0.90 nm² by 22.5 Å, with a dipole correction. Its k-mesh is 2×2 shifted for structures and 4×4 shifted for energies, which are extrapolated from a Gaussian smearing of 0.2 eV. Each energy had a search for lower electronic states. rev-vdW-DF2's also tested for a magnet, and the other methods have spin only where it found one. Wavenumbers are with the slab held still, so by the reduced mass the stretch of a bond to one of its atoms is too low, by up to about half where that atom is much the lighter. Reactants and products are each at their lowest found, and apart, from runs that aren't among those timed here. For a metal complex that any cycle doses, a whole silane, H2, O2, O3 and N2O, that is only among the forms in which it lands from the gas. Atoms count as bonded within 1.22 times the sum of their covalent radii plus 0.1 Å, and hollows of different stacking aren't told apart.", "search": "The learned potential PET-MAD began 18 scans and 40 guesses with the bonds half made, and refined the lowest, which it also tried at 24 other places. Another learned potential climbed from 32 copies of the lowest tops. DFT tried 2 of the lowest paths, and a lower one may exist. Moves between sites and conformers are taken to be faster than the step. One calculator jumped between all these structures, which is the likely cause of any warning on its trajectory's energy.", "known_errors": ["Against 15 barriers of small molecules on Ru, Rh, Ir and NiAl, derived from measurements (three are those of functionals that match molecular beams, one of them RPBE), the mean absolute error was 0.41 eV (46% of the mean size) in rev-vdW-DF2, 0.50 (55%) in r²SCAN+rVV10, 0.35 (39%) in optB88-vdW and 0.16 (18%) in RPBE. On average rev-vdW-DF2 put the 7 from the gas 0.56 eV (77%) too low, the 5 splittings on the surface 0.29 eV (31%) too low and the 3 recombinations 0.28 eV (22%) too high. In rev-vdW-DF2, 29 differences between them of over 0.2 eV (0.87 on average) were 58% off, and 86% had the right sign. So rev-vdW-DF2 missed our pass mark (0.2 eV and 25%, with differences under 50% off and 85% right in sign). RPBE met it. Trends between faces are barely tested. No measured case had a halogen, a precursor or a large ligand, or was on Mo or a silicide.", "In all 26 whole reactions that were checked against tabulated enthalpies (of metal halides, carbonyls and RuO₄), all four methods put the way from the gaseous precursor to the film too far uphill, by a mean 1.6 to 1.9 eV a molecule (47% to 57% of the mean size). Their spread doesn't show this error, and how it's shared among the steps is unknown.", "A random 162 steps were searched again on PET-MAD alone, about three times as hard and from another seed. In rev-vdW-DF2 its top was over 0.1 eV lower (about 14% of a typical barrier) in 24, and that much higher in 11. Only 10 of the lower ones were converged saddles that lead to the products, and those were at most 0.5 eV lower.", "As a test of the program alone, VASP made r²SCAN+rVV10 single points on the same structures for 1099 steps of smaller fragments without spin. Its barriers differed from our DFT code's by a mean 0.004 eV (0.6% of their mean size), and by at most 0.03."], "outcome": "On the lowest proposed path DFT couldn't converge this step's saddle, so the barrier is only an estimate, which may be too high or too low. The top is no stationary point: DFT relaxed it with its reacting coordinates held where PET-MAD's path was highest, and with springs on any other bond within the adsorbate that was about to part. ", "reaction_energy_eV": {"rev-vdW-DF2": -0.18, "r²SCAN+rVV10": -0.12, "optB88-vdW": -0.21, "RPBE": -0.09, "range": "0.12 eV, 80% of their mean size (0.09 eV without RPBE)", "signs": "agree"}, "in_rev-vdW-DF2": {"apart": {"Al(CH3)2*": "Al to 3 Cu", "CuCl*": "Cu to 3 Cu; Cl to 1 Cu", "Al(CH3)2Cl*": "Al to 3 Cu; Cl to 1 Cu", "Cu*": "Cu to 3 Cu"}, "at_the_top": {"bonds_to_the_slab_Å": {"Al1–Cu(s)": [2.55, 2.57], "Cu10–Cu(s)": [2.36, 2.38, 2.49], "Cl11–Cu(s)": [2.46]}, "own_bonds_Å": {"Al1–C2": 1.98, "Al1–C6": 1.97, "Cu10–Cl11": 2.23}, "bader_charge_e": 0.23, "bader_charges_e": {"Al1": 1.94, "C2": -0.71, "C6": -0.71, "Cu10": 0.24, "Cl11": -0.55}, "work_function_eV": {"clean": 5.02, "with_it": 4.95}, "d_band_centre_of_the_bonded_atoms_when_clean_eV": -2.44, "largest_move_of_a_slab_atom_Å": 0.18, "wavenumbers_cm-1": "55i 20i 12 44 46 60 62 92 103 115 124 140 172 210 261 541 563 586 639 646 700 1147 1156 1374 1381 1384 1393 2918 2921 2994 3003 3006 3012"}}, "notes": ["In rev-vdW-DF2, r²SCAN+rVV10, optB88-vdW the top lies below the reactants or the products, so the barrier is only the rise to the higher of those."], "notes_on_the_results": {"doubts": ["The minimum just before the top, with the reactants side by side, lies 0.36 eV below them apart, so the barrier from there is that much higher."]}, "run_times": ["a search for a fragment's poses with the learned potential PET-MAD (73 atoms): 841 s on 16 vCPUs (Intel Xeon).", "a search for a step's saddles with the learned potential PET-MAD (75 atoms): 1,675 s on 16 vCPUs (AMD EPYC).", "rev-vdW-DF2 search for a saddle and its ends in our DFT code, with the learned potential PET-MAD choosing the steps (75 atoms): 2,031 s on 16 vCPUs (AMD EPYC).", "rev-vdW-DF2 relaxation of a slab in our DFT code (64 atoms): 33 s on 16 vCPUs (AMD EPYC).", "rev-vdW-DF2 single point on a slab in our DFT code, with a search for lower electronic states, 3 runs (64 to 75 atoms): 61 to 740 s each on 16 vCPUs (AMD EPYC, Intel Xeon).", "r²SCAN+rVV10 single point on a slab in our DFT code, with a search for lower electronic states, 2 runs (64 to 75 atoms): 156 to 934 s each on 16 vCPUs (AMD EPYC, Intel Xeon).", "optB88-vdW single point on a slab in our DFT code, with a search for lower electronic states, 2 runs (64 to 75 atoms): 51 to 288 s each on 16 vCPUs (AMD EPYC, Intel Xeon).", "RPBE single point on a slab in our DFT code, with a search for lower electronic states, 2 runs (64 to 75 atoms): 42 to 53 s each on 16 vCPUs (AMD EPYC).", "searches for saddles and their ends with a learned potential, and not DFT (75 atoms): 21 s on one shared H100.", "rev-vdW-DF2 force constants of an adsorbate by finite differences in our DFT code, 2 runs (75 atoms): 767 to 1,064 s each on 16 vCPUs (Intel Xeon)."]}